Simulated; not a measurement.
{"formula": "ZrNi4In", "space_group": "F-43m", "property": "surface energy and work function", "of": {"face": "(1 1 0)", "terminations": ["2 Ni, with ZrNi2In at 1.21 Å beneath it as cut", "ZrNi2In, with 2 Ni at 1.21 Å beneath it as cut"]}, "method": {"name": "r²SCAN on a slab", "program": "dft", "known_error": "In our r²SCAN tests on four faces of Fe and Ni, work functions were 0.25 to 1.0 eV too low, and Fe's mean surface energy matched measurement; other magnets' are untested."}, "notes": ["Those differ slightly, which adds to the error of any difference between the runs, and can by itself fail a check.", "The slab was started in the crystal's magnetic order, and no other was tried at the face.", "The surface stress is rough: in our test on one face of a metal, it went from 0.8 to 1.9 N/m with the mesh and the thickness.", "The cut breaks 21.0 Ni–In (2.84 Å), 21.0 Zr–Ni (2.85 Å), 18.0 Ni–Ni (2.42 to 2.43 Å) and 6.0 Zr–In (2.97 Å) bonds per nm², for the two new faces together.", "The slab's two sides differ, so its energy and stress are their means, and any pair of numbers is in the order of the terminations.", "The slab is bare and stoichiometric. A learned potential (PET-OMat) chose its cut and starting positions, from which r²SCAN relaxed it, with its middle held. A reconstruction may have been missed, and no other thickness was tried."], "caution": "The crystal's structure or ground state is in some doubt; see the notes after the results.", "structure": {"cell": {"a": 6.861}, "sites": [["Zr", "4a", 0, 0, 0], ["Ni", "16e", 0.6248, 0.6248, 0.6248], ["In", "4c", 0.25, 0.25, 0.25]], "relaxed_in": "r²SCAN", "starting_structure": "a calculated one from the Materials Project", "slab": {"atoms": 30, "thickness_A": 12.1, "surface_cell": {"a": 4.85, "b": 6.86, "gamma": 90.0}}}, "values": {"mean_surface_energy_J_per_m2": 2.0, "work_function_eV": [4.25, 4.07], "mean_tensile_surface_stress_averaged_over_directions_N_per_m": 1.4, "outer_atoms_move_out_from_slab_middle_A": [{"Ni": -0.19}, {"Ni": -0.26, "Zr": -0.22, "In": 0.15}]}, "ground_state": {"method": "r²SCAN", "program": "dft", "energy_above_hull_meV_per_atom": 0, "magnetic_order": "ferromagnetic", "kind_of_order_is_decided_in_this_method": false}, "notes_on_the_results": {"notes": ["Another cut of this face gives 1.93 J/m².", "The remaining notes are on the crystal's structure and ground state.", "The magnetic order is undecided, since the lowest states are too close to rank with confidence. DFT often gives a metal weak moments that the real one lacks, so this one's may not be real."]}, "run_times": {"this_property": ["The learned potential PET-OMat, first guess at the structure, which DFT may not use (6 atoms): 10 s on 4 vCPUs (AMD EPYC).", "The learned potential PET-OMat, screening and relaxations of candidate slabs, 3 runs (at most 96 atoms): from 49 s (1 face) to 2.6 min (7 faces) on 16 vCPUs (AMD EPYC), summing to 4.3 min.", "r²SCAN relaxation in a fixed cell, 5 runs (spin-polarised, cell with vacuum): from 36 s (18 atoms, 64 k-points, 4 steps) to 3.0 min (30 atoms, 48 k-points, 5 steps) on 16 vCPUs (AMD EPYC), summing to 11 min.", "r²SCAN single point, 11 runs (spin-polarised): from 36 s (18 atoms, 144 k-points, cell with vacuum) to 6.8 min (12 atoms, 1,428 k-points) on 16 vCPUs (AMD EPYC), summing to 36 min.", "r²SCAN single point, 2 runs (6 atoms, 2,448 k-points, spin-polarised): 23 to 26 min each on 4 vCPUs (AMD EPYC).", "Together these used 17 vCPU-hours.", "These runs were for 5 cuts of its faces together."]}}